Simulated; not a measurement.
{"formula": "LaCuGaAl", "space_group": "R3m", "property": "plasma frequency and Fermi velocity", "method": {"name": "r²SCAN", "program": "The DFT code and BoltzTraP2 26.3.1", "known_error": "In our tests on 28 metals, its plasma frequencies missed the measured ones by 13% in the median and were mostly too high, most of all in the magnets Fe and FeSn, at 1.7 and 2.6 times the measured."}, "notes": ["BoltzTraP2 interpolated the bands from 264 irreducible k-points. The sums over the Fermi surface are at 300 K, without spin–orbit coupling. The plasma frequency is Drude's, unscreened. All electrons are taken to have one mean free path λ, which isn't calculated. Correlations that make electrons heavier are left out."], "values": {"plasma_frequency_eV": 4.24, "rms_fermi_velocity_1e5_m_per_s": 5.14, "resistivity_times_mean_free_path_1e-16_ohm_m2": 15.3, "lowest_plasma_frequency_eV": 3.03, "highest_plasma_frequency_eV": 4.74, "resistivity_times_mean_free_path_along_best_axis_1e-16_ohm_m2": 13.1, "resistivity_times_mean_free_path_along_worst_axis_1e-16_ohm_m2": 23.5}, "structure": {"cell": {"a": 4.185, "c": 16.723}, "sites": [["La", "3a", 0, 0, 0], ["Cu", "3a", 0, 0, 0.5005], ["Ga", "3a", 0, 0, 0.2087], ["Al", "3a", 0, 0, 0.7968]], "relaxed_in": "r²SCAN", "starting_structure": "a calculated one from the Alexandria database"}, "ground_state": {"method": "r²SCAN", "program": "dft", "energy_above_hull_meV_per_atom": 102, "magnetic_order": "none"}, "notes_on_the_results": {"notes": ["The plasma frequency is 4.74 eV in the ab plane and 3.03 along c, with a root mean square of 4.24. On their own k-mesh, these sums have 0.55 states per eV and atom at the Fermi level.", "The resistivity times λ is 13.1 × 10⁻¹⁶ Ω m² in the ab plane and 23.5 along c, with a harmonic mean of 15.3."]}, "run_times": {"this_property": ["r²SCAN single point with band energies, 3 runs (4 atoms, 675 k-points): from 14 s (bands at 133 k-points) to 36 s (bands at 264 k-points) on 4 vCPUs, summing to 70 s.", "BoltzTraP2, band interpolation and Boltzmann transport, 2 runs (4 atoms, 4 bands): 6 s (133 irreducible k-points) and 6 s (264 irreducible k-points) on 4 vCPUs (AMD EPYC).", "Together these used 5.5 vCPU-minutes."]}}